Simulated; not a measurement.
{"formula": "MgSi0.625Ge0.375P2", "space_group": "I-42d", "property": "random alloy", "of": {"alloy": "MgSi1-xGexP2", "x": 0.375}, "method": {"name": "r²SCAN on a special quasirandom cell of 128 atoms, at 0 K and without the entropy of mixing; the gap is HSE06's without spin–orbit coupling, self-consistent on one k-point, plus what a dense mesh adds in the end members, and with degenerate band edges averaged", "program": "The DFT code, and icet 4.0 for the arrangement", "known_error": "In our tests on 14 alloys of tetrahedral semiconductors, the gap (with spin–orbit coupling, where that was calculated) was on average 0.2 eV narrower than the measured one (mostly at low temperature); outside the nitrides the bowing was on average 0.1 eV off, and usually too small; and six alloys' interaction parameters lay on average 0.03 eV from those fitted to phase diagrams, usually above."}, "notes": ["A point with no name holds a band edge of an end member, and in the alloy may lie on a valley's slope.", "The distances are means over each shared site's 4 nearest atoms.", "The formation energy is relative to hcp Mg, diamond Si, diamond Ge and black P (measured enthalpies usually start from red P or else from white P, which lies higher).", "Coordinates of k are in the reciprocal axes of the conventional cell."], "structure": {"cell": {"a": 5.739, "c": 10.346}, "sites": [["Mg", "4a", 0, 0, 0], [{"Si": 0.625, "Ge": 0.375}, "4b", 0, 0, 0.5], ["P", "8d", 0.2881, 0.25, 0.125]], "relaxed_in": "r²SCAN", "starting_structure": "one between the relaxed MgSiP2 and MgGeP2, both begun in the structure of MgSiP2, which is a calculated one from the Open Quantum Materials Database"}, "values": {"band_gap_eV": 2.02, "band_gap_with_spin_orbit_eV": 2.02, "gap_type": "direct", "valence_top_at": "Γ", "conduction_bottom_at": "Γ", "gaps_to_the_conduction_edge_at_other_points_eV": {"near k = (0.1, 0, 1)": 2.33}, "bowing_at_this_x_eV": 0.06, "end_members_gaps_in_this_structure_eV": {"MgSiP2": 2.0, "MgGeP2": 2.11}, "mixing_energy_meV_per_atom": 0.7, "interaction_parameter_eV_per_shared_site": 0.013, "formation_energy_eV_per_atom": -0.479, "density_g_per_cm3": 2.55, "volume_Å3_per_atom": 21.3, "volume_above_vegards_law_percent": 0.0, "mean_nearest_neighbour_distances_Å": {"Si–P": 2.26, "Ge–P": 2.33}}, "ground_state": {"method": "r²SCAN", "program": "dft", "energy_above_hull_meV_per_atom": 1}, "notes_on_the_results": {"notes": ["The structure is the supercell's average, in MgSiP2's symmetry, and the atoms lie up to 0.09 Å from its sites. A learned potential took the relaxation's first steps, and DFT finished it."]}, "run_times": {"this_property": ["r²SCAN single point, 2 runs (8 atoms): 9 s (245 k-points) and 12 s (75 k-points, spin-polarised) on 4 vCPUs (Intel Xeon).", "r²SCAN relaxation (8 atoms, 75 k-points, 5 steps): 9 s on 4 vCPUs (Intel Xeon 6975P-C).", "r²SCAN single point with band energies, 2 runs (8 atoms, 75 k-points): 7 s (bands at 3 k-points) and 12 s (bands at 59 k-points) on 4 vCPUs (Intel Xeon).", "The learned potential PET-MAD, first guess at the structure, which DFT may not use (8 atoms): 14 s on 4 vCPUs (AMD EPYC).", "r²SCAN single point, 4 runs (8 atoms): from 8 s (245 k-points) to 11 s (128 k-points) on 4 vCPUs, summing to 38 s.", "r²SCAN relaxation (8 atoms, 75 k-points, 5 steps): 9 s on 4 vCPUs (Intel Xeon).", "r²SCAN relaxation (128 atoms, 2×2×2 k-mesh, 4 steps): 72 s on 16 vCPUs (AMD EPYC).", "r²SCAN single point with band energies, 4 runs (8 atoms): from 6 s (75 k-points, bands at 11 k-points) to 8 s (75 k-points, bands at 38 k-points) on 4 vCPUs, summing to 28 s.", "r²SCAN single point with band energies (128 atoms, 1 k-point, bands at 9 k-points): 95 s on 16 vCPUs (Intel Xeon).", "The learned potential PET-MAD, relaxations of the shaken end members, with the choice of their supercell (128 atoms): 50 s on 4 vCPUs (Intel Xeon).", "HSE06 single point with band energies, 4 runs (8 atoms, bands at 5 k-points): from 13 s (75 k-points) to 18 s (16 k-points) on 16 vCPUs, summing to 59 s.", "icet and the learned potential PET-MAD, search for a special quasirandom structure, and its relaxation to start DFT from (128 atoms): 27 s on 4 vCPUs (Intel Xeon).", "r²SCAN+SOC single point with band energies, 2 runs (8 atoms, 16 k-points, bands at 5 k-points): 10 to 15 s each on 4 vCPUs.", "HSE06 single point with unfolded bands (128 atoms, 1 k-point, bands at 3 k-points): 24 min on 32 vCPUs (Intel Xeon).", "Together these used 14 vCPU-hours.", "Its runs, timed or not, include those on its pure end members."]}}